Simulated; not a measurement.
{"reaction": "[MnCl(H₂O)₅]²⁺ + e⁻ ⇌ [MnCl(H₂O)₅]⁺", "what": "Reduction of Mn(III) with 1 × chloride, at a net charge of +2, to Mn(II), with no proton", "ligand": {"name": "chloride", "as_a_neutral_molecule": "HCl", "SMILES_without_its_movable_protons,_and_with_its_donors_numbered": "[Cl-:1]"}, "about": "An equilibrium in water at 25 °C and infinite dilution, of the sort that decides what wet etches, cleans and polishes dissolve and keep in solution. A complex here has one central atom, and is given in its lowest form found, with whatever number of bound waters that has. Ions and ligands are crossed to fill series, so many of these species would really precipitate, polymerise or react further, or form too slowly to be seen, and none of that is considered.", "series": ["Reduction of M(III) with 1 × chloride, at a net charge of +2, to M(II), with no proton", "Reduction of Mn(III) with 1 × L, at a net charge of +2, to Mn(II), with no proton", "Reduction of Mn(III) with n × chloride, at a net charge of +3 − n, to Mn(II), with no proton", "Reduction of Mn(III) with 1 × chloride, at a net charge of q, to Mn(II), with no proton"], "method": {"solvent": "There are two models of the water, both inside a continuum. The fuller one gives each solute 12 explicit outer waters, beyond any that are bound to its centre. The other has no outer waters. The continuum has no hydrogen bonds, and hydrates small or highly charged ions too weakly, so without outer waters a reaction that neutralises charge is often too favourable by many powers of ten.", "structures": "The learned potential OrbMol-v2, with a cheap continuum and corrections from DFT, searched the number of bound waters, the donors, the protons' places, the shape and the conformation. The lowest forms were then relaxed in B3LYP-D4 by PySCF, in C-PCM water with SMD's radii, with def2-SVP on H to F, def2-TZVP on heavier atoms (less the main groups' f functions), and diffuse functions on N, chalcogens and halogens. They were ranked by their free energy in ωB97M-V, the main method, less 8 kJ/mol for each bound water, which is our estimate of its gain from outer waters. The lowest was given outer waters, as were any close second and any likely form with one or two more bound waters, which may last only among outer ones. The lowest of those was then taken, by that method and the potential's vibrations, or by DFT's own where those were in doubt. It's used in every method. The model with no outer waters uses the form from which that cluster was begun, which needn't be its own lowest. Except under its clusters, a species is described below as it is with no outer waters.", "outer_waters": "The learned potential searched about 250 arrangements of the outer waters on that form, and B3LYP-D4 relaxed the whole of the likeliest cluster in which the solute keeps its protons and ligands. Its vibrations are from one-sided differences of DFT's forces, less the potential's estimate of their anharmonic error. A solute X has the chemical potential of X(H₂O)₁₂, less that of (H₂O)₁₂ at a twelfth of the liquid's concentration. One minimum so stands for the liquid's many arrangements. Bound waters may come off as it relaxes, which leaves more than 12 outer ones, and those further ones are subtracted at water's own chemical potential. The solute's conformation isn't searched again among the waters, so it may keep an inner hydrogen bond that they would really open. A free ligand, or an ion with only water's ligands, usually has the mean of two or three independent searches. Any CCSD(T) value with outer waters is ωB97M-V's, plus what CCSD(T) changes in the reaction without them, in which each proton is for this counted as H₃O⁺ less H₂O. There is none if a species has another form among the waters.", "free_energies": "All methods share the terms for nuclear motion: a rigid rotor with B3LYP-D4's unscaled harmonic vibrations, from differences of its forces, with Grimme's free-rotor entropy for modes under about 100 cm⁻¹. Small imaginary wavenumbers, which waters' nearly free turns often give, count as real. The terms include the spin's multiplicity and the symmetry number, which for a complex and its clusters is that of its donors on the nearest ideal polyhedron, halved if it's chiral and its ligand isn't. A linear complex has the whole molecule's, if that is larger. Other forms, conformers and orbital degeneracy aren't counted. Solutes are at 1 mol/L, and water is the pure liquid.", "stand_ins": "So it searched again, with a closed-shell element standing in for the centre, for the forms of [MnCl(H₂O)₅]²⁺. DFT relaxed both results with the real element, and the second was taken if it was clearly lower or a new form.", "energies": "Final energies are single points by PySCF, in the def2-TZVPD basis with density fitting, in SMD's continuum of water at 25 °C, with SMD18's radii for Br and I and at least 2 Å for each metal. Elements past Kr have def2's scalar-relativistic core potentials, and there is no other relativity, no spin–orbit coupling and no counterpoise correction. The second continuum is C-PCM, with 1.2 times the van der Waals radii (1.32 Å for H, and at least 2.4 Å for metals) and no surface tensions. The values in a vacuum are on the same structures. There most ions with two or more negative charges don't bind their last electrons, which only the basis holds in. Open shells are unrestricted. Several fillings of the centre's open shell were tried where its levels lie close.", "water": "With outer waters, a water molecule's chemical potential is the step from (H₂O)₁₂ to (H₂O)₁₃, by the means of about 16 searches of each. Without them, it's that of one molecule in the continuum, at 55.34 mol/L.", "protons": "With outer waters, the proton's chemical potential is calculated, as the step from (H₂O)₁₂ to H⁺(H₂O)₁₂. Without them it isn't calculated: its hydration free energy is −1112.5 kJ/mol, which Tissandier and colleagues derived from measurements (as given by Kelly, Cramer and Truhlar, J. Phys. Chem. B 111, 408).", "electrons": "The electron is at the standard hydrogen electrode, with H₂ gas at 1 bar calculated in the same method.", "properties": "Charges, spins and Wiberg's bond orders are of ωB97M-V's orbitals in SMD, in intrinsic atomic orbitals that are built on the free atoms' Hartree–Fock orbitals. The frontier levels are that calculation's too, where the lowest empty one is often a diffuse state, and the dipole is about the centre of mass.", "tests": "Of 464 species that were searched again with twice the starts, 13 came out over 14 kJ/mol lower with outer waters, which is 2.5 powers of ten in a constant, and 13 as much higher. The largest fall was 25 kJ/mol. Of 925 searches of outer waters on ions that had several, 1 ended over 25 kJ/mol above their middle one, or the lower of two. Such a stray is left out, but wouldn't be noticed in a complex with a ligand, which nearly always has only one. In 189 reactions with no outer waters, ωB97M-V/def2-QZVPPD was 2.9 kJ/mol from the main method on average (4.2% of their free energies' mean size). In 189 reactions with no outer waters, ωB97M-V by Psi4 was 0.9 kJ/mol from the main method on average (1.3% of their free energies' mean size).", "runs": "The runs below include those on rival forms, whose warnings needn't apply to the forms that are used."}, "results": [{"model": "with 12 outer waters", "equation": "[MnCl(H₂O)₅]²⁺ + e⁻ ⇌ [MnCl(H₂O)₅]⁺", "known_error": "Against 76 potentials that were measured, or follow from measured constants, ωB97M-V's values with 12 outer waters were 0.20 V off on average (34% of their mean size), with a mean error of +0.12. The other methods' average misses were: PBE0-D3(BJ) 0.19, r²SCAN-D4 0.31, CCSD(T) 0.08 (on 12). Between like-charged cases that differ only in the ion or the ligand, the 104 changes were off by 35% of their measured mean size, and 96% of the 83 of 0.2 V or more had the right sign. Within one oxidation state, the 46 changes were off by 14% of their measured mean size, and 100% of the 35 of 0.2 V or more had the right sign. The check of ωB97M-V, whose marks were 0.3 V, 50% and 85%, was passed. For the 13 with this case's charges, the mean error was +0.08, with a standard deviation of 0.17. For the 7 with this ion, the mean error was +0.19, with a standard deviation of 0.16. For the 6 with this ligand, the mean error was +0.02, with a standard deviation of 0.19.", "scatter": "Independent searches of one solute's outer waters scatter by about 6 kJ/mol, which here is a standard deviation of about 0.08 in the value.", "standard potential against the hydrogen electrode, in V": {"ωB97M-V": 1.52, "PBE0-D3(BJ)": 1.46, "r²SCAN-D4": 0.91}, "agreement": "The 3 methods agree in sign, and span 0.61, or 40% of ωB97M-V's value. They share the structures and the model of the water, whose errors aren't in that spread."}, {"model": "with no outer waters", "equation": "[MnCl(H₂O)₅]²⁺ + e⁻ ⇌ [MnCl(H₂O)₅]⁺", "known_error": "Against 76 potentials that were measured, or follow from measured constants, ωB97M-V's values with no outer waters were 0.47 V off on average (83% of their mean size), with a mean error of +0.43. The other methods' average misses were: PBE0-D3(BJ) 0.36, r²SCAN-D4 0.27, LC-ωPBE-D3(BJ) 0.44, CCSD(T) 0.29 (on 12). Between like-charged cases that differ only in the ion or the ligand, the 104 changes were off by 29% of their measured mean size, and 99% of the 83 of 0.2 V or more had the right sign. Within one oxidation state, the 46 changes were off by 18% of their measured mean size, and 100% of the 35 of 0.2 V or more had the right sign. The check of ωB97M-V, whose marks were 0.3 V, 50% and 85%, was missed. For the 13 with this case's charges, the mean error was +0.54, with a standard deviation of 0.17. For the 7 with this ion, the mean error was +0.57, with a standard deviation of 0.27. For the 6 with this ligand, the mean error was +0.51, with a standard deviation of 0.38.", "standard potential against the hydrogen electrode, in V": {"ωB97M-V": 2.16, "PBE0-D3(BJ)": 1.89, "r²SCAN-D4": 1.42, "LC-ωPBE-D3(BJ)": 1.97}, "agreement": "The 4 methods agree in sign, and span 0.74, or 34% of ωB97M-V's value. They share the structures and the model of the water, whose errors aren't in that spread.", "in_another_continuum": {"ωB97M-V in C-PCM": 2.57}}], "free_energy's_parts_kJ_per_mol, with H₂ as the reductant": {"ωB97M-V energy in a vacuum": 334.3, "ωB97M-V SMD solvation": 608.1, "the protons' cited hydration": -1112.5, "B3LYP-D4 nuclear motion, with spin and symmetry": -38.4, "total with no outer waters": -208.6, "ωB97M-V change to the model with outer waters": 62.1, "total with 12 outer waters": -146.5}, "species": [{"species": "[MnCl(H₂O)₅]²⁺", "spin": "quintet", "spins_tried": ["quintet"], "ωB97M-V_⟨S²⟩": 6.064, "coordination_number": 6, "shape": "octahedral", "opposite_each_other": ["Cl and H₂O", "H₂O and H₂O", "H₂O and H₂O"], "bonds_to_the_centre": [{"donor": "Cl", "B3LYP-D4_lengths_Å": [2.207], "ωB97M-V_bond_orders": [0.72]}, {"donor": "H₂O", "B3LYP-D4_lengths_Å": [2.001, 2.014, 2.015, 2.195, 2.196], "ωB97M-V_bond_orders": [0.29, 0.31, 0.31, 0.18, 0.18]}], "ωB97M-V_charges_e": {"Mn": 1.67, "Cl": -0.47, "H₂O, on average": 0.16}, "ωB97M-V_spin_on_the_centre": 3.93, "most_positive_proton": {"on": "O", "ωB97M-V_charge_e": 0.458, "B3LYP-D4_bond_length_Å": 0.975}, "ωB97M-V_levels_eV": {"highest filled": -11.3, "lowest empty": -2.809}, "ωB97M-V_dipole_D": 15.76, "ωB97M-V_SMD_solvation_energy_kJ_per_mol": -994.9, "B3LYP-D4_zero_point_energy_kJ_per_mol": 328.5, "symmetry_number": 4, "searched": {"relaxations by the learned potential": 264, "constitutions ranked by DFT": 6, "forms that DFT began to relax": 14}, "B3LYP-D4_harmonic_wavenumbers_cm⁻¹": "37i 50 82 103 119 128 137 142 158 172 174 192 210 214 215 296 305 368 376 386 415 433 462 482 504 549 569 713 746 754 1570 1574 1579 1583 1592 3696 3698 3702 3739 3740 3774 3774 3775 3815 3817", "B3LYP-D4_atoms_Å": "Mn 0.000 0.000 0.000; Cl 0.714 1.060 -1.799; O 0.633 1.507 1.178; O -0.586 -1.574 -1.112; O -2.013 0.873 -0.064; O -0.624 -0.931 1.657; O 1.907 -1.022 0.372; H 0.639 2.416 0.827; H 0.219 1.547 2.060; H -1.243 -2.162 -0.695; H -0.884 -1.422 -2.026; H -2.328 1.294 0.754; H -2.730 0.283 -0.350; H -1.584 -1.076 1.747; H -0.182 -1.770 1.883; H 2.309 -0.879 1.246; H 1.913 -1.984 0.233", "its_clusters_with_outer_waters": [{"hydrogen_bonds_given_to_the_outer_waters": 9, "hydrogen_bonds_taken_from_them": 2, "ωB97M-V_charge_on_them_e": 0.75, "B3LYP-D4_bonds_to_the_centre_Å": {"Cl": [2.266], "H₂O": [1.947, 1.949, 2.025, 2.221, 2.273]}, "ωB97M-V_chemical_potential_less_that_with_no_outer_waters_kJ_per_mol": -60.4}], "the_first_cluster's_B3LYP-D4_atoms_Å": "Mn 0.000 0.000 0.000; Cl 0.495 0.944 -1.999; O 0.971 1.432 0.897; O -1.066 -1.365 -0.889; O -1.920 1.200 0.197; O -0.460 -0.763 1.819; O 1.788 -1.318 0.032; H 1.776 1.857 0.431; H 1.227 1.232 1.839; H -1.697 -1.910 -0.328; H -0.585 -1.989 -1.528; H -1.763 2.108 0.500; H -2.512 0.788 0.872; H -1.420 -0.595 2.060; H -0.349 -1.758 1.899; H 2.435 -1.132 0.761; H 1.601 -2.286 0.077; O 3.002 2.533 -0.238; H 2.912 2.421 -1.197; H 3.800 1.995 0.018; O 5.069 1.030 0.640; H 4.580 0.350 1.164; H 5.519 0.533 -0.060; O -4.585 -0.165 4.301; H -5.195 0.588 4.265; H -4.063 -0.017 5.106; O -3.063 -0.411 2.048; H -3.267 -1.274 1.631; H -3.613 -0.326 2.865; O -0.960 -3.920 -4.722; H -1.224 -4.852 -4.663; H -1.781 -3.448 -4.935; O 1.488 0.547 3.359; H 0.695 -0.017 3.265; H 1.385 1.046 4.184; O 3.508 -0.744 2.046; H 3.904 -1.489 2.523; H 2.899 -0.302 2.682; O -2.711 -2.771 0.638; H -2.031 -3.214 1.199; H -3.224 -3.477 0.216; O 2.696 -1.748 -2.612; H 3.399 -2.410 -2.537; H 2.522 -1.462 -1.688; O 0.233 -2.987 -2.447; H -0.194 -3.325 -3.273; H 1.094 -2.574 -2.698; O -0.430 -3.405 1.978; H -0.224 -3.866 2.804; H 0.179 -3.763 1.284; O 1.151 -3.995 -0.108; H 0.773 -3.862 -1.011; H 1.850 -4.660 -0.192"}, {"species": "[MnCl(H₂O)₅]⁺", "spin": "sextet", "spins_tried": ["sextet"], "ωB97M-V_⟨S²⟩": 8.752, "coordination_number": 6, "shape": "octahedral", "opposite_each_other": ["Cl and H₂O", "H₂O and H₂O", "H₂O and H₂O"], "bonds_to_the_centre": [{"donor": "Cl", "B3LYP-D4_lengths_Å": [2.417], "ωB97M-V_bond_orders": [0.31]}, {"donor": "H₂O", "B3LYP-D4_lengths_Å": [2.24, 2.241, 2.243, 2.246, 2.262], "ωB97M-V_bond_orders": [0.14, 0.14, 0.14, 0.14, 0.13]}], "ωB97M-V_charges_e": {"Mn": 1.42, "Cl": -0.8, "H₂O, on average": 0.08}, "ωB97M-V_spin_on_the_centre": 4.8, "most_positive_proton": {"on": "O", "ωB97M-V_charge_e": 0.431, "B3LYP-D4_bond_length_Å": 0.971}, "ωB97M-V_levels_eV": {"highest filled": -9.192, "lowest empty": 0.367}, "ωB97M-V_dipole_D": 15.84, "ωB97M-V_SMD_solvation_energy_kJ_per_mol": -386.9, "B3LYP-D4_zero_point_energy_kJ_per_mol": 315.5, "symmetry_number": 4, "searched": {"relaxations by the learned potential": 264, "constitutions ranked by DFT": 7, "forms that DFT began to relax": 10}, "other_forms": [{"form": "[MnCl(H₂O)₄]⁺", "spin": "sextet", "shape": "trigonal bipyramidal", "donors": {"Cl": 1, "H₂O": 4}, "free_energy_above_it_with_no_outer_waters_kJ_per_mol": {"ωB97M-V": 10.9, "PBE0-D3(BJ)": 6.8, "r²SCAN-D4": 10.5, "LC-ωPBE-D3(BJ)": 5.8}}], "B3LYP-D4_harmonic_wavenumbers_cm⁻¹": "40 51 65 68 73 80 91 97 103 107 112 118 130 151 202 214 268 276 278 296 320 331 338 346 348 465 482 482 499 509 1569 1572 1573 1577 1581 3753 3754 3754 3755 3759 3829 3830 3830 3832 3834", "B3LYP-D4_atoms_Å": "Mn 0.000 0.000 0.000; Cl 1.700 1.705 -0.207; O 0.625 -1.146 -1.820; O -1.516 1.180 -1.163; O -0.743 0.730 1.986; O -1.697 -1.494 0.076; O 1.156 -1.536 1.153; H -0.607 1.672 2.177; H 1.177 -0.673 -2.464; H -2.598 -1.133 0.106; H 0.929 -1.622 2.093; H -1.362 2.138 -1.199; H -2.449 1.079 -0.911; H -0.094 -1.542 -2.339; H 1.142 -2.441 0.801; H -1.680 0.562 2.180; H -1.654 -2.133 0.806", "its_clusters_with_outer_waters": [{"hydrogen_bonds_given_to_the_outer_waters": 9, "hydrogen_bonds_taken_from_them": 4, "ωB97M-V_charge_on_them_e": 0.4, "B3LYP-D4_bonds_to_the_centre_Å": {"Cl": [2.483], "H₂O": [2.209, 2.21, 2.222, 2.299, 2.319]}, "ωB97M-V_chemical_potential_less_that_with_no_outer_waters_kJ_per_mol": -5.4}], "the_first_cluster's_B3LYP-D4_atoms_Å": "Mn 0.000 0.000 0.000; Cl 1.963 1.455 -0.444; O 0.119 -0.986 -1.973; O -1.422 1.614 -0.812; O -0.450 0.987 1.925; O -1.940 -1.235 0.305; O 1.037 -1.734 0.924; H 0.165 0.869 2.687; H -0.074 -0.452 -2.786; H -2.710 -0.636 0.168; H 0.793 -1.874 1.873; H -1.147 2.478 -0.466; H -2.308 1.425 -0.394; H -0.463 -1.774 -2.031; H 0.883 -2.609 0.474; H -1.365 0.944 2.288; H -2.038 -1.558 1.236; O 3.513 0.811 2.261; H 3.742 -0.121 2.031; H 3.064 1.130 1.448; O -2.229 -1.899 2.932; H -1.304 -1.971 3.277; H -2.693 -2.699 3.221; O -3.762 0.769 0.116; H -3.974 1.010 1.036; H -4.438 1.123 -0.510; O 1.405 0.546 3.895; H 1.490 1.093 4.690; H 2.240 0.674 3.363; O 3.798 -1.786 1.343; H 3.939 -2.481 2.003; H 2.832 -1.814 1.148; O 0.667 -4.091 -0.342; H 0.490 -4.820 0.271; H -0.188 -3.927 -0.807; O -1.582 -3.144 -1.551; H -1.918 -2.528 -0.851; H -2.353 -3.505 -2.011; O 0.407 -1.934 3.576; H 0.834 -2.617 4.115; H 0.800 -1.068 3.854; O -3.061 0.727 2.858; H -3.256 1.109 3.727; H -2.913 -0.234 3.020; O -0.443 0.442 -4.222; H -1.264 0.952 -4.029; H -0.673 -0.144 -4.958; O -2.608 1.935 -3.282; H -2.133 1.919 -2.415; H -2.514 2.844 -3.607; O -5.136 1.736 -2.027; H -4.315 1.793 -2.569; H -5.699 1.097 -2.490"}], "run_times": ["a search by a learned potential (OrbMol-v2, with a cheap continuum), with single points and forces by B3LYP-D4 in C-PCM water in PySCF, 2 runs (17 atoms): 137 to 183 s each on 8 vCPUs (AMD EPYC, Intel Xeon).", "relaxation of the likeliest forms by B3LYP-D4 in C-PCM water, in PySCF, 4 runs (14 to 17 atoms): 402 to 795 s each on 8 vCPUs (AMD EPYC).", "a search by a learned potential (OrbMol-v2, with a cheap continuum and a closed-shell stand-in for the centre), with single points and forces by B3LYP-D4 in C-PCM water in PySCF (17 atoms): 225 s on 8 vCPUs (AMD EPYC).", "a search by a learned potential (OrbMol-v2, with a cheap continuum), with single points by B3LYP-D4 in C-PCM water in PySCF, 2 runs (3 to 14 atoms): 18 to 87 s each on 8 vCPUs (AMD EPYC, Intel Xeon).", "relaxation of the likeliest forms by B3LYP-D4 in C-PCM water, in PySCF (3 atoms): 17 s on 4 vCPUs (AMD EPYC).", "vibrations by B3LYP-D4 in C-PCM water, in PySCF, 2 runs (2 to 3 atoms): 5 to 7 s each on 4 vCPUs (AMD EPYC).", "def2-TZVPD single points in PySCF, in four functionals in SMD water, and in ωB97M-V also in C-PCM and a vacuum, 9 runs (2 to 17 atoms): 5 to 602 s each on 4 vCPUs (AMD EPYC, Intel Xeon).", "vibrations by B3LYP-D4 in C-PCM water, in PySCF, 3 runs (14 to 17 atoms): 185 to 356 s each on 16 vCPUs (AMD EPYC, Intel Xeon).", "a search of outer waters by a learned potential (OrbMol-v2, with a cheap continuum), 2 runs (53 atoms): 978 to 1,005 s each on 32 vCPUs (AMD EPYC).", "relaxation with outer waters by B3LYP-D4 in C-PCM water, in PySCF, 2 runs (53 atoms): 766 to 3,464 s each on 16 vCPUs (Intel Xeon).", "vibrations with outer waters by B3LYP-D4 in C-PCM water, in PySCF, 6 runs (53 atoms): 1,463 to 2,465 s each on 32 vCPUs (AMD EPYC, Intel Xeon).", "def2-TZVPD single points in PySCF, in three functionals in SMD water, 2 runs (53 atoms): 1,159 to 1,539 s each on 16 vCPUs (AMD EPYC).", "relaxation by B3LYP-D4 in C-PCM water, in PySCF (2 atoms): 17 s on 4 vCPUs (AMD EPYC)."]}